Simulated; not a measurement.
{"series": "Ions by the loss of Me from AlHₙMe, in the gas", "what_changes": "the number of H ligands, n", "about": "These values are gathered from the members' own records, and the series may have further members that aren't given here. A pair of members is compared in the methods that have both. The methods disagree on it if two put it in opposite orders, each by more than any stated margin, and it's otherwise too close to tell if one is within that margin. Signs are counted likewise. A percentage is null where the mean size is within the margin. Agreement between methods doesn't show that they're right.", "quantities": [{"quantity": "the threshold at 0 K of dissociative attachment, with the electron on what is lost, in eV", "methods_and_checks": ["A threshold is the least energy that an electron has to bring for the parts at rest, with no barrier or resonance calculated, and a negative one means that the step gives out energy. Single points in PySCF, in a triple-zeta basis with diffuse functions (quadruple zeta for CCSD(T)), on ωB97X-D3(BJ) structures, with a shared spin–orbit shift and, unless the value is vertical, zero-point energy. A member may never have been made. Each ion has the lowest form that any start reached. Other isomers weren't searched for, and may lie lower. Thresholds of attachment aren't checked against measurements."], "members": [{"member": "e⁻ + AlMe → Al + CH3⁻", "ωB97M-V": 3.07, "PBE0-D3(BJ)": 3.01, "r²SCAN-D4": 2.93, "B2GP-PLYP-D3(BJ)": 3.01, "CCSD(T)": 2.99}, {"member": "e⁻ + AlHMe → AlH + CH3⁻", "ωB97M-V": 1.79, "PBE0-D3(BJ)": 2.14, "r²SCAN-D4": 2.23, "B2GP-PLYP-D3(BJ)": 1.99, "CCSD(T)": 1.86}, {"member": "e⁻ + AlH2Me → AlH2 + CH3⁻", "ωB97M-V": 3.54, "PBE0-D3(BJ)": 3.43, "r²SCAN-D4": 3.35, "B2GP-PLYP-D3(BJ)": 3.48, "CCSD(T)": 3.44}], "agreement": {"margin": 0.05, "all methods": {"on_each_member's_sign": {"agree": 3, "disagree": 0}, "on_each_pair's_order": {"agree": 3, "disagree": 0}}, "PBE0-D3(BJ) against ωB97M-V": {"on_each_member's_sign": {"agree": 3, "disagree": 0}, "on_each_pair's_order": {"agree": 3, "disagree": 0}, "mean_difference": 0.06, "mean_absolute_difference_as_percent_of_the_mean_size": 6.2, "mean_absolute_difference_in_changes_between_members_as_percent_of_their_mean_size": 26.3}, "r²SCAN-D4 against ωB97M-V": {"on_each_member's_sign": {"agree": 3, "disagree": 0}, "on_each_pair's_order": {"agree": 3, "disagree": 0}, "mean_difference": 0.0367, "mean_absolute_difference_as_percent_of_the_mean_size": 9.2, "mean_absolute_difference_in_changes_between_members_as_percent_of_their_mean_size": 36.0}, "B2GP-PLYP-D3(BJ) against ωB97M-V": {"on_each_member's_sign": {"agree": 3, "disagree": 0}, "on_each_pair's_order": {"agree": 3, "disagree": 0}, "mean_difference": 0.0267, "mean_absolute_difference_as_percent_of_the_mean_size": 3.8, "mean_absolute_difference_in_changes_between_members_as_percent_of_their_mean_size": 14.9}, "CCSD(T) against ωB97M-V": {"on_each_member's_sign": {"agree": 3, "disagree": 0}, "on_each_pair's_order": {"agree": 3, "disagree": 0}, "mean_difference": -0.0367, "mean_absolute_difference_as_percent_of_the_mean_size": 3.0, "mean_absolute_difference_in_changes_between_members_as_percent_of_their_mean_size": 9.7}}}, {"quantity": "the threshold at 0 K of dissociative ionisation, in eV", "methods_and_checks": ["A threshold is the least energy that an electron has to bring for the parts at rest, with no barrier or resonance calculated, and a negative one means that the step gives out energy. Single points in PySCF, in a triple-zeta basis with diffuse functions (quadruple zeta for CCSD(T)), on ωB97X-D3(BJ) structures, with a shared spin–orbit shift and, unless the value is vertical, zero-point energy. A member may never have been made. Each ion has the lowest form that any start reached. Other isomers weren't searched for, and may lie lower. The check that follows covers only the members that are marked as within it. On 16 measured thresholds of dissociative ionisation (of halomethanes, three hydrides and three carbonyls), ωB97M-V is off by a mean of 0.25 eV (2.1%), which passes the limit of 3% that was set beforehand, as do its trends."], "members": [{"member": "e⁻ + AlMe → Al⁺ + CH3 + 2 e⁻", "ωB97M-V": 8.78, "PBE0-D3(BJ)": 9.02, "r²SCAN-D4": 8.96, "B2GP-PLYP-D3(BJ)": 8.85, "CCSD(T)": 9.01}, {"member": "e⁻ + AlHMe → AlH⁺ + CH3 + 2 e⁻", "ωB97M-V": 10.04, "PBE0-D3(BJ)": 10.19, "r²SCAN-D4": 10.11, "B2GP-PLYP-D3(BJ)": 10.05, "CCSD(T)": 10.2}, {"member": "e⁻ + AlH2Me → AlH2⁺ + CH3 + 2 e⁻", "ωB97M-V": 10.56, "PBE0-D3(BJ)": 10.57, "r²SCAN-D4": 10.51, "B2GP-PLYP-D3(BJ)": 10.49, "CCSD(T)": 10.59}], "agreement": {"margin": 0.05, "all methods": {"on_each_member's_sign": {"agree": 3, "disagree": 0}, "on_each_pair's_order": {"agree": 3, "disagree": 0}}, "PBE0-D3(BJ) against ωB97M-V": {"on_each_member's_sign": {"agree": 3, "disagree": 0}, "on_each_pair's_order": {"agree": 3, "disagree": 0}, "mean_difference": 0.133, "mean_absolute_difference_as_percent_of_the_mean_size": 1.4, "mean_absolute_difference_in_changes_between_members_as_percent_of_their_mean_size": 12.9}, "r²SCAN-D4 against ωB97M-V": {"on_each_member's_sign": {"agree": 3, "disagree": 0}, "on_each_pair's_order": {"agree": 3, "disagree": 0}, "mean_difference": 0.0667, "mean_absolute_difference_as_percent_of_the_mean_size": 1.0, "mean_absolute_difference_in_changes_between_members_as_percent_of_their_mean_size": 12.9}, "B2GP-PLYP-D3(BJ) against ωB97M-V": {"on_each_member's_sign": {"agree": 3, "disagree": 0}, "on_each_pair's_order": {"agree": 3, "disagree": 0}, "mean_difference": 0.00333, "mean_absolute_difference_as_percent_of_the_mean_size": 0.5, "mean_absolute_difference_in_changes_between_members_as_percent_of_their_mean_size": 7.9}, "CCSD(T) against ωB97M-V": {"on_each_member's_sign": {"agree": 3, "disagree": 0}, "on_each_pair's_order": {"agree": 3, "disagree": 0}, "mean_difference": 0.14, "mean_absolute_difference_as_percent_of_the_mean_size": 1.4, "mean_absolute_difference_in_changes_between_members_as_percent_of_their_mean_size": 11.2}}}, {"quantity": "the threshold at 0 K of dissociative attachment, with the electron on what remains, in eV", "methods_and_checks": ["A threshold is the least energy that an electron has to bring for the parts at rest, with no barrier or resonance calculated, and a negative one means that the step gives out energy. Single points in PySCF, in a triple-zeta basis with diffuse functions (quadruple zeta for CCSD(T)), on ωB97X-D3(BJ) structures, with a shared spin–orbit shift and, unless the value is vertical, zero-point energy. A member may never have been made. Each ion has the lowest form that any start reached. Other isomers weren't searched for, and may lie lower. Thresholds of attachment aren't checked against measurements."], "members": [{"member": "e⁻ + AlMe → Al⁻ + CH3", "ωB97M-V": 2.8, "PBE0-D3(BJ)": 2.43, "r²SCAN-D4": 2.22, "B2GP-PLYP-D3(BJ)": 2.66, "CCSD(T)": 2.61}, {"member": "e⁻ + AlHMe → AlH⁻ + CH3", "ωB97M-V": 1.79, "PBE0-D3(BJ)": 1.74, "r²SCAN-D4": 1.68, "B2GP-PLYP-D3(BJ)": 1.83, "CCSD(T)": 1.7}, {"member": "e⁻ + AlH2Me → AlH2⁻ + CH3", "ωB97M-V": 2.48, "PBE0-D3(BJ)": 2.36, "r²SCAN-D4": 2.29, "B2GP-PLYP-D3(BJ)": 2.5, "CCSD(T)": 2.38}], "agreement": {"margin": 0.05, "all methods": {"on_each_member's_sign": {"agree": 3, "disagree": 0}, "on_each_pair's_order": {"agree": 2, "disagree": 1}}, "PBE0-D3(BJ) against ωB97M-V": {"on_each_member's_sign": {"agree": 3, "disagree": 0}, "on_each_pair's_order": {"agree": 3, "disagree": 0}, "mean_difference": -0.18, "mean_absolute_difference_as_percent_of_the_mean_size": 7.6, "mean_absolute_difference_in_changes_between_members_as_percent_of_their_mean_size": 31.7}, "r²SCAN-D4 against ωB97M-V": {"on_each_member's_sign": {"agree": 3, "disagree": 0}, "on_each_pair's_order": {"agree": 2, "disagree": 1}, "mean_difference": -0.293, "mean_absolute_difference_as_percent_of_the_mean_size": 12.4, "mean_absolute_difference_in_changes_between_members_as_percent_of_their_mean_size": 46.5}, "B2GP-PLYP-D3(BJ) against ωB97M-V": {"on_each_member's_sign": {"agree": 3, "disagree": 0}, "on_each_pair's_order": {"agree": 3, "disagree": 0}, "mean_difference": -0.0267, "mean_absolute_difference_as_percent_of_the_mean_size": 2.8, "mean_absolute_difference_in_changes_between_members_as_percent_of_their_mean_size": 17.8}, "CCSD(T) against ωB97M-V": {"on_each_member's_sign": {"agree": 3, "disagree": 0}, "on_each_pair's_order": {"agree": 3, "disagree": 0}, "mean_difference": -0.127, "mean_absolute_difference_as_percent_of_the_mean_size": 5.4, "mean_absolute_difference_in_changes_between_members_as_percent_of_their_mean_size": 9.9}}}]}